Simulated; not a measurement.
{"formula": "Y3Sc4Rh4", "space_group": "Immm", "property": "relaxed structure and formation energy", "method": {"name": "r²SCAN", "program": "dft", "known_error": "On alloys and other crystals with few anions or none in our tests, it missed measured formation enthalpies by 0.05 eV per atom and volumes by 1.5% on average. Its competing phases and elements may have used any of our builds. Put on one zero, their energies agreed within 0.13 meV per atom in nine of ten, but about one magnetic run in fifty ended in another state."}, "notes": ["A learned potential took the relaxation's first steps, and DFT finished it. No distortion of lower symmetry was looked for, except any that an order of spins or orbitals brings, so the crystal may be unstable against one.", "The hull is built from a list of measured and predicted phases of these elements, in the same method. Most of those were relaxed by a learned potential and then loosely by DFT, which in a few left the potential's cell as it was.", "In our tests the cohesive energies of 22 transition metals missed by 0.4 eV per atom on average, and a compound carries its elements' errors in proportion.", "The states at the Fermi level are averaged over about 0.1 eV.", "A label such as Y1 counts that element's sites, in the structure's order.", "The formation energy is relative to hcp Y (ferromagnetic in r²SCAN, unlike the real metal; the moments lower that metal by about 40 meV per Y atom), hcp Sc (ferromagnetic in r²SCAN, unlike the real metal; the moments lower that metal by about 40 meV per Sc atom) and fcc Rh.", "Our list of phases has no other structure of this formula, so none was compared."], "values": {"formation_energy_eV_per_atom": -0.712, "energy_above_hull_meV_per_atom": 73, "cohesive_energy_eV_per_atom": 5.28, "band_gap_eV": 0.0, "states_at_fermi_level_per_eV_per_atom": 0.67, "unenhanced_sommerfeld_coefficient_mJ_per_K2_per_mol_of_atoms": 1.58, "density_g_per_cm3": 6.05, "volume_Å3_per_atom": 21.4, "magnetic_order": "none", "dimensions_of_bonding": 3, "is_polar": false, "nearest_neighbours_Å": {"Sc–Rh": 2.62, "Y–Rh": 3.01}, "neighbours": {"Y1": "6 Rh (4 at 3.12 and 2 at 3.44 Å), 8 Sc at 3.49 Å and 2 Y at 3.78 Å", "Y2": "6 Rh (2 at 3.01 and 4 at 3.02 Å), 1 Y at 3.21 Å and 6 Sc (4 at 3.35 and 2 at 3.68 Å)", "Sc": "4 Rh (1 at 2.62, 2 at 2.66 and 1 at 3.02 Å), 3 Sc (1 at 3.18 and 2 at 3.27 Å) and 5 Y (2 at 3.35, 2 at 3.49 and 1 at 3.68 Å)", "Rh1": "2 Sc at 2.62 Å (140° apart) and 6 Y (4 at 3.02 and 2 at 3.12 Å)", "Rh2": "6 Sc (4 at 2.66 and 2 at 3.02 Å) and 3 Y (2 at 3.01 and 1 at 3.44 Å)"}, "shortest_distances_of_other_pairs_Å": {"Rh–Rh": 3.47}, "lowest_mixture_of_other_formulas": [{"formula": "YScRh", "space_group": "Pnma", "share_of_atoms": 0.818, "formation_energy_eV_per_atom": -0.72, "structure_is_by_analogy": true}, {"formula": "ScRh", "space_group": "Pm-3m", "share_of_atoms": 0.182, "formation_energy_eV_per_atom": -1.075, "structure_is_from": "the Materials Project"}], "energy_above_that_mixture_meV_per_atom": 73}, "structure": {"cell": {"a": 3.78, "b": 8.432, "c": 14.773}, "sites": [["Y", "2a", 0, 0, 0], ["Y", "4j", 0.5, 0, 0.3915], ["Sc", "8l", 0, 0.3116, 0.3332], ["Rh", "4h", 0, 0.2057, 0.5], ["Rh", "4i", 0, 0, 0.233]], "relaxed_in": "r²SCAN", "before_relaxation": {"source": "a calculated one from the Alexandria database", "space_group": "Immm", "cell": {"a": 3.792, "b": 8.434, "c": 14.874}, "sites": [["Y", "2a", 0, 0, 0], ["Y", "4j", 0.5, 0, 0.3913], ["Sc", "8l", 0, 0.3106, 0.3326], ["Rh", "4h", 0, 0.2068, 0.5], ["Rh", "4i", 0, 0, 0.2341]]}}, "notes_on_the_results": {"notes": ["No lower state came from starting with parallel or opposed spins."]}, "run_times": {"relaxation_and_ground_state": ["The learned potential PET-MAD, first guess at the structure, which DFT may not use (11 atoms): 13 s on 4 vCPUs (AMD EPYC).", "r²SCAN single point, 9 runs (11 atoms): from 11 s (135 k-points, light settings) to 37 s (135 k-points, spin-polarised, light settings) on 4 vCPUs (AMD EPYC), summing to 3.0 min.", "r²SCAN single point, 4 runs: from 10 s (11 atoms, 135 k-points, spin-polarised, light settings) to 27 s (22 atoms, 80 k-points, spin-polarised, light settings) on 16 vCPUs (AMD EPYC), summing to 77 s.", "r²SCAN relaxation (11 atoms, 192 k-points, 6 steps): 17 s on 16 vCPUs (AMD EPYC).", "r²SCAN single point with band energies (11 atoms, 225 k-points, bands at 205 k-points): 21 s on 16 vCPUs (AMD EPYC).", "Together these used 43 vCPU-minutes."]}}